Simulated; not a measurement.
{"material": "amorphous Si₇₀Al₃₀ oxynitride with 32% N", "nominal_atomic_percent": {"Al": 11.56, "N": 19.67, "O": 41.79, "Si": 26.98}, "how_its_cells_were_made": "The learned potential PET-MAD-S 1.6 cooled 6 melts of about 100 atoms (starting temperature 3700 to 4100 K) at 82 to 91 K/ps, with its pressure corrected to DFT's, to 45% of their starting temperature, and then to 300 K in a few ps. VASP, in r²SCAN+rVV10 without spin, then relaxed each glass's atoms and volume at 0 K. Springs kept the hot anions from pairing. So fast a quench leaves more disorder than a real glass has, and the composition may really crystallise or unmix.", "cell": "Number 3 of 6. One cell's values scatter about the glass's.", "atoms_in_the_cell": {"Al": 12, "N": 20, "O": 42, "Si": 27}, "structure": {"method": "A learned potential's quench, last relaxed in r²SCAN+rVV10 by our DFT code.", "cubic_cell_side_angstrom": 10.737, "positions_angstrom": {"Al": [[10.15, 3.6, 7.19], [8.37, 10.69, 2.79], [8.62, 7.82, 2.88], [4.01, 8.76, 0.17], [9.65, 4.52, 9.63], [0.24, 8.97, 7.11], [5.86, 2.87, 4.72], [0.66, 2.96, 4.42], [9.81, 8.64, 0.23], [3.68, 10.11, 6.21], [7.02, 4.17, 0.63], [10.25, 0.82, 0.99]], "N": [[10.46, 5.26, 0.3], [1.87, 1.45, 8.65], [9.67, 3.58, 4.15], [0.06, 5.61, 5.72], [6.09, 1.58, 6.05], [8.27, 5.8, 5.61], [3.76, 7.33, 9.74], [10.53, 0.05, 7.47], [9.6, 6.28, 3.18], [10.57, 3.17, 8.91], [6.53, 0.17, 2.42], [9.24, 1.45, 2.3], [8.49, 4.21, 1.7], [5.57, 4.5, 5.57], [3.21, 9.86, 9.64], [9.43, 7.89, 7.26], [7.96, 10.32, 7.31], [2.04, 7.0, 3.85], [5.85, 2.8, 1.06], [2.87, 8.55, 1.6]], "O": [[6.7, 8.08, 8.04], [8.96, 7.29, 1.11], [6.0, 2.8, 8.42], [1.22, 9.64, 3.37], [0.76, 8.52, 5.57], [4.39, 6.57, 2.39], [0.49, 7.71, 10.45], [1.26, 1.89, 3.21], [2.89, 5.53, 6.01], [4.37, 5.41, 7.99], [4.34, 0.68, 7.78], [6.41, 5.8, 0.9], [0.87, 2.06, 0.6], [9.62, 5.3, 8.01], [4.06, 8.62, 7.36], [4.02, 1.77, 10.13], [1.69, 4.3, 4.13], [3.86, 3.08, 6.84], [3.35, 9.15, 4.84], [7.18, 2.62, 3.46], [10.22, 0.74, 9.95], [2.55, 0.42, 1.55], [7.88, 3.98, 9.72], [0.23, 9.91, 1.09], [8.43, 3.1, 7.16], [8.73, 9.3, 3.75], [2.04, 6.04, 1.27], [6.73, 8.06, 2.33], [0.56, 2.45, 6.24], [5.79, 7.09, 5.8], [6.65, 5.92, 3.57], [5.66, 9.26, 0.27], [8.34, 9.72, 1.11], [5.69, 9.69, 6.05], [4.25, 4.49, 10.35], [3.13, 3.04, 1.48], [4.82, 2.09, 3.54], [8.09, 1.36, 9.07], [8.93, 9.39, 9.35], [1.95, 5.5, 9.46], [1.58, 8.34, 8.03], [2.24, 0.34, 6.26]], "Si": [[1.08, 6.21, 10.69], [2.81, 7.0, 2.31], [2.98, 8.45, 8.72], [7.64, 2.82, 8.53], [5.06, 2.11, 7.32], [5.98, 1.79, 2.44], [6.76, 0.13, 6.39], [9.54, 5.25, 4.5], [1.87, 8.62, 4.46], [0.63, 1.99, 9.66], [3.31, 0.7, 9.17], [1.68, 5.69, 4.92], [9.22, 0.25, 8.59], [9.52, 6.31, 6.73], [5.57, 8.21, 6.89], [2.06, 1.93, 1.85], [5.97, 6.55, 2.23], [3.59, 5.67, 9.42], [6.61, 5.8, 5.19], [9.44, 5.66, 1.58], [8.2, 8.74, 7.95], [1.1, 1.07, 7.11], [6.68, 9.54, 1.43], [4.32, 3.05, 0.36], [8.75, 2.99, 2.85], [4.16, 4.7, 6.55], [1.75, 9.76, 1.87]]}}, "density": {"method": "The volume that VASP's r²SCAN+rVV10 gave after the learned potential's quench.", "known_error": "It was 4% from the measured density (root mean square) in 45 oxide glasses and dense films.", "g_per_cm3": 2.73}, "thermal_conductivity": {"method": "Calculated by the harmonic theory of Allen and Feldman, in r²SCAN+rVV10 without spin, by our plane-wave PAW DFT code. That relaxed the cell's atoms again at its volume, to 0.003 eV/Å, and found its force constants by perturbation theory, at 500 eV and Γ. They were interpolated to 4×4×4 wavevectors, with the long-ranged forces of the Born charges. A mode's diffusivity sums its couplings to the others by the heat flux, and we gave that sum's delta function a Gaussian's standard deviation of 1.6 meV, which is four spacings of the lower half of the modes. The modes have Bose–Einstein statistics, and the structure is frozen at every temperature. Anharmonicity, the long free paths of sound waves, any electrons' heat and a film's interfaces are left out.", "known_error": "It usually reads low, and it failed its check on films. For about 55 bulk oxide glasses at room temperature, it gave a median 0.8 of the measured value, and 0.65 to 1.1 for eight in ten. About a quarter of those were measured as diffusivities, which we multiplied by our own heat capacities. For 19 oxide and nitride films the median was 0.8 too, but that range was 0.5 to 1.6, and it predicted the changes between one laboratory's films no better than assuming none. In–Zn and In–Ga–Zn oxides read 0.45 to 0.75, and no oxide of Hf or Zr could be checked. Other temperatures are nearly unchecked, and the cold values can be much lower still, as Si₃N₄'s was at 100 K.", "at_300_k_w_per_m_k": 1.14, "along_x_y_and_z_at_300_k_w_per_m_k": [1.1, 1.26, 1.05], "by_temperature_w_per_m_k": {"100 K": 0.477, "150 K": 0.722, "200 K": 0.903, "250 K": 1.04, "300 K": 1.14, "400 K": 1.27, "500 K": 1.35, "600 K": 1.41}}, "dielectric_response": {"method": "Perturbation theory in r²SCAN+rVV10 by our DFT code, on a shifted 2×2×2 mesh, with the ions' part from the harmonic modes at Γ. One soft mode can dominate that part in a cell.", "known_error": "These weren't themselves checked against measurements. In 356 oxide cells both constants were a median 2% above those of a method in VASP, whose static constant erred by about 25% against measured oxides. That one was 1.6 to 1.8 times too high for five of nine films with much La or Zr, and only 0.4 to 0.6 of the four highest measured constants, those of Nb₂O₅, SrTa₂O₆, LaLuO₃ and a bismuth borate.", "electronic_dielectric_constant": 2.9, "static_dielectric_constant": 6.32, "mean_born_charges_e": {"Al": 2.74, "N": -2.15, "O": -1.82, "Si": 3.21}}, "run_times": ["r²SCAN+rVV10 relaxation, perturbation theory with a field and Allen–Feldman sums in our DFT code (101 atoms): 359 s on 16 vCPUs (AMD EPYC)."]}